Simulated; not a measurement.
{"material": "amorphous Al₅₇Si₃₆Y₇ oxide", "nominal_atomic_percent": {"Al": 21.27, "O": 62.69, "Si": 13.43, "Y": 2.61}, "how_its_cells_were_made": "The learned potential PET-MAD-S 1.6 cooled 6 melts of about 100 atoms (starting temperature 3900 to 4100 K) at 85 to 91 K/ps, with its pressure corrected to DFT's, to 45% of their starting temperature, and then to 300 K in a few ps. VASP, in r²SCAN+rVV10 without spin, then relaxed each glass's atoms and volume at 0 K. Springs kept the hot anions from pairing. So fast a quench leaves more disorder than a real glass has, and the composition may really crystallise or unmix.", "cell": "Number 3 of 6. One cell's values scatter about the glass's.", "atoms_in_the_cell": {"Al": 21, "O": 62, "Si": 13, "Y": 3}, "structure": {"method": "A learned potential's quench, last relaxed in r²SCAN+rVV10 by our DFT code.", "cubic_cell_side_angstrom": 10.491, "positions_angstrom": {"Al": [[1.15, 8.17, 4.33], [7.88, 1.56, 3.64], [5.31, 5.96, 6.37], [2.38, 2.51, 9.35], [8.5, 9.69, 8.89], [2.84, 10.11, 10.27], [2.57, 7.67, 1.72], [6.73, 0.94, 6.21], [8.08, 6.0, 0.99], [3.22, 1.95, 1.83], [2.58, 3.5, 5.1], [4.02, 10.28, 6.45], [3.59, 4.53, 2.93], [0.67, 5.28, 3.55], [9.4, 8.21, 2.97], [10.12, 8.68, 0.35], [6.77, 4.48, 3.78], [10.35, 3.4, 0.76], [9.08, 5.08, 8.88], [4.73, 2.13, 4.12], [2.21, 4.77, 0.8]], "O": [[7.71, 4.03, 5.17], [8.52, 9.91, 0.19], [0.23, 6.99, 3.37], [10.18, 9.21, 4.53], [0.71, 4.57, 1.91], [1.94, 7.63, 8.22], [1.26, 7.33, 5.87], [4.13, 9.57, 9.16], [6.43, 1.7, 4.67], [10.21, 4.66, 4.86], [3.56, 6.09, 6.6], [6.15, 6.11, 4.83], [7.37, 1.77, 0.46], [9.04, 7.45, 1.31], [5.83, 9.87, 6.59], [7.81, 5.92, 9.72], [8.16, 8.67, 7.22], [3.4, 8.7, 6.23], [3.05, 6.0, 1.93], [8.26, 0.26, 5.75], [5.48, 8.04, 3.13], [1.33, 3.59, 10.24], [8.99, 5.39, 7.11], [9.36, 2.85, 6.79], [0.82, 1.85, 8.36], [1.04, 10.11, 0.02], [0.15, 5.97, 9.0], [0.42, 0.28, 6.26], [1.22, 7.5, 0.41], [5.66, 4.6, 7.48], [4.11, 0.54, 4.89], [7.15, 5.88, 2.59], [4.17, 3.18, 5.84], [2.84, 0.72, 7.38], [8.81, 0.85, 8.39], [8.74, 4.23, 1.03], [2.77, 5.73, 9.84], [5.41, 7.42, 10.38], [5.12, 4.01, 3.59], [4.76, 1.36, 2.44], [2.48, 8.44, 3.32], [8.02, 7.89, 3.98], [5.87, 1.91, 7.38], [3.46, 9.01, 1.02], [9.63, 1.39, 4.02], [2.0, 0.68, 2.29], [6.2, 4.2, 0.55], [7.63, 0.18, 2.59], [1.47, 2.69, 6.06], [7.44, 3.07, 2.74], [3.73, 3.25, 8.51], [3.42, 3.65, 1.34], [9.85, 8.55, 9.08], [2.32, 5.02, 4.21], [5.86, 7.24, 7.41], [10.33, 9.5, 2.01], [9.39, 3.38, 9.31], [3.02, 2.73, 3.59], [3.04, 1.36, 0.0], [6.65, 9.24, 8.96], [10.27, 1.71, 1.2], [5.93, 9.97, 0.76]], "Si": [[5.35, 8.99, 10.08], [9.09, 4.22, 5.91], [1.53, 6.69, 9.49], [7.37, 0.22, 1.02], [4.85, 3.15, 7.33], [6.66, 7.14, 3.63], [1.46, 1.34, 6.88], [2.67, 7.4, 6.74], [9.73, 0.22, 5.11], [9.63, 2.19, 8.24], [7.34, 3.25, 1.12], [0.64, 0.39, 1.48], [6.57, 8.66, 7.42]], "Y": [[9.97, 7.45, 7.23], [5.32, 5.49, 9.59], [4.31, 9.8, 3.0]]}}, "density": {"method": "The volume that VASP's r²SCAN+rVV10 gave after the learned potential's quench.", "known_error": "It was 4% from the measured density (root mean square) in 45 oxide glasses and dense films.", "g_per_cm3": 3.15}, "thermal_conductivity": {"method": "Calculated by the harmonic theory of Allen and Feldman, in r²SCAN+rVV10 without spin, by our plane-wave PAW DFT code. That relaxed the cell's atoms again at its volume, to 0.003 eV/Å, and found its force constants by perturbation theory, at 500 eV and Γ. They were interpolated to 4×4×4 wavevectors, with the long-ranged forces of the Born charges. A mode's diffusivity sums its couplings to the others by the heat flux, and we gave that sum's delta function a Gaussian's standard deviation of 1.5 meV, which is four spacings of the lower half of the modes. The modes have Bose–Einstein statistics, and the structure is frozen at every temperature. Anharmonicity, the long free paths of sound waves, any electrons' heat and a film's interfaces are left out.", "known_error": "It usually reads low, and it failed its check on films. For about 55 bulk oxide glasses at room temperature, it gave a median 0.8 of the measured value, and 0.65 to 1.1 for eight in ten. About a quarter of those were measured as diffusivities, which we multiplied by our own heat capacities. For 19 oxide and nitride films the median was 0.8 too, but that range was 0.5 to 1.6, and it predicted the changes between one laboratory's films no better than assuming none. In–Zn and In–Ga–Zn oxides read 0.45 to 0.75, and no oxide of Hf or Zr could be checked. Other temperatures are nearly unchecked, and the cold values can be much lower still, as Si₃N₄'s was at 100 K.", "at_300_k_w_per_m_k": 1.12, "along_x_y_and_z_at_300_k_w_per_m_k": [1.04, 1.21, 1.11], "by_temperature_w_per_m_k": {"100 K": 0.479, "150 K": 0.718, "200 K": 0.895, "250 K": 1.02, "300 K": 1.12, "400 K": 1.25, "500 K": 1.32, "600 K": 1.37}}, "dielectric_response": {"method": "Perturbation theory in r²SCAN+rVV10 by our DFT code, on a shifted 2×2×2 mesh, with the ions' part from the harmonic modes at Γ. One soft mode can dominate that part in a cell.", "known_error": "These weren't themselves checked against measurements. In 356 oxide cells both constants were a median 2% above those of a method in VASP, whose static constant erred by about 25% against measured oxides. That one was 1.6 to 1.8 times too high for five of nine films with much La or Zr, and only 0.4 to 0.6 of the four highest measured constants, those of Nb₂O₅, SrTa₂O₆, LaLuO₃ and a bismuth borate.", "electronic_dielectric_constant": 2.74, "static_dielectric_constant": 8.44, "mean_born_charges_e": {"Al": 2.8, "O": -1.8, "Si": 3.24, "Y": 3.66}}, "run_times": ["r²SCAN+rVV10 relaxation, perturbation theory with a field and Allen–Feldman sums in our DFT code (99 atoms): 352 s on 16 vCPUs (AMD EPYC)."]}